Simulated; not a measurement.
{"formula": "Ba2CaMg3F12", "space_group": "R-3m", "property": "band gap", "method": {"name": "HSE06, without phonons or spin–orbit coupling, but for the values that name the coupling", "program": "dft"}, "notes": ["Coordinates of k are in the reciprocal axes of the conventional cell."], "structure": {"cell": {"a": 7.183, "c": 16.701}, "sites": [["Ba", "6c", 0, 0, 0.3885], ["Ca", "3a", 0, 0, 0], ["Mg", "9d", 0.5, 0, 0.5], ["F", "18h", 0.1334, 0.8666, 0.1444], ["F", "18h", 0.1486, 0.8514, 0.7146]], "relaxed_in": "r²SCAN", "starting_structure": "a calculated one from the Alexandria database"}, "values": {"band_gap_eV": 8.88, "gap_type": "indirect", "valence_top_at": "zone-boundary point k = (0.5, 0, 0.5)", "conduction_bottom_at": "Γ", "least_direct_gap_eV": 8.95, "least_direct_gap_at": "Γ", "band_gap_with_spin_orbit_eV": 8.88}, "ground_state": {"method": "r²SCAN", "program": "dft", "energy_above_hull_meV_per_atom": 88, "band_gap_eV": 7.6, "magnetic_order": "none"}, "notes_on_the_results": {"notes": ["Spin–orbit coupling doesn't change the gap in r²SCAN on this structure, and so is taken not to change HSE06's."], "on_the_method": {"known_error": "In our tests on 19 halides to which it gave over 6 eV, HSE06 was 2 eV narrower than the measured gap on average."}}, "run_times": {"this_property": ["HSE06 single point with band energies (18 atoms, 3×3×3 k-mesh, bands at 3 k-points): 18 s on 16 vCPUs (AMD EPYC).", "r²SCAN+SOC single point with band energies (18 atoms, 50 k-points, with a search for the band edges over many further k-points): 15 s on 16 vCPUs (AMD EPYC).", "Together these used 8.8 vCPU-minutes.", "Of these, the runs added for a study of the band edges with spin–orbit coupling (methods run: r²SCAN+SOC) used 4.0 vCPU-minutes.", "A calculation may also rest on runs that weren't added for it."]}}